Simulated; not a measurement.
{"formula": "BaCa3Si10O6N12", "space_group": "P1", "property": "large polarons", "method": {"name": "r²SCAN, by Fröhlich's model and Feynman's solution of it, from the band masses, the Born charges and the vibrations at Γ", "program": "dft", "known_error": "In our tests on six simple semiconductors and halides, the electrons' coupling lay within 20% of the value that follows from measurements in five (listed by Devreese, arXiv:cond-mat/0004497) and was half of it in CuCl (whose measured phonon we took from memory), and holes, edges of d or f bands and compounds of Pb, Bi or Po weren't tested."}, "notes": ["Masses are in electron masses, at the polar phonons' energy from each band edge, and α is the Fröhlich coupling. The model leaves out short-range forces, which can trap a carrier whatever its α.", "Here k is in the reciprocal vectors of the cell that is given.", "The remaining notes are on the crystal's structure and ground state.", "The gap in r²SCAN is typically 20 to 30% too narrow, by our tests."], "structure": {"cell": {"a": 4.841, "b": 7.093, "c": 12.474, "alpha": 73.11, "beta": 84.8, "gamma": 70.55}, "sites": [["Ba", "1a", 0.0068, 0.0006, 0.0006], ["Ca", "1a", 0.242, 0.5839, 0.5282], ["Ca", "1a", 0.5961, 0.9045, 0.5269], ["Ca", "1a", 0.9112, 0.2688, 0.4844], ["Si", "1a", 0.092, 0.6381, 0.2512], ["Si", "1a", 0.0998, 0.9005, 0.7291], ["Si", "1a", 0.2813, 0.316, 0.1203], ["Si", "1a", 0.2917, 0.4474, 0.8629], ["Si", "1a", 0.4733, 0.8647, 0.2696], ["Si", "1a", 0.4804, 0.151, 0.7097], ["Si", "1a", 0.6568, 0.5675, 0.1193], ["Si", "1a", 0.6676, 0.6975, 0.8622], ["Si", "1a", 0.8533, 0.1107, 0.2515], ["Si", "1a", 0.8602, 0.3809, 0.7306], ["O", "1a", 0.091, 0.8928, 0.5996], ["O", "1a", 0.0913, 0.5083, 0.3804], ["O", "1a", 0.4345, 0.7938, 0.4035], ["O", "1a", 0.4343, 0.2217, 0.5737], ["O", "1a", 0.775, 0.1112, 0.3797], ["O", "1a", 0.7777, 0.5247, 0.6017], ["N", "1a", 0.0171, 0.532, 0.1528], ["N", "1a", 0.0267, 0.6979, 0.8271], ["N", "1a", 0.2104, 0.1022, 0.2149], ["N", "1a", 0.2241, 0.3403, 0.7592], ["N", "1a", 0.2614, 0.2997, 0.9897], ["N", "1a", 0.419, 0.6869, 0.2119], ["N", "1a", 0.4397, 0.9093, 0.7579], ["N", "1a", 0.5575, 0.7187, 0.9885], ["N", "1a", 0.6349, 0.481, 0.8286], ["N", "1a", 0.6251, 0.3173, 0.1519], ["N", "1a", 0.8176, 0.8844, 0.2308], ["N", "1a", 0.8315, 0.1348, 0.7405]], "relaxed_in": "r²SCAN", "starting_structure": "a calculated one from the Materials Project"}, "values": {"electron_frohlich_coupling": 2.96, "electron_polaron_binding_meV": 184, "electron_polaron_mass_m_e": null, "hole_frohlich_coupling": 5.37, "hole_polaron_binding_meV": 346, "hole_polaron_mass_m_e": null, "mean_longitudinal_polar_phonon_meV": 59}, "ground_state": {"method": "r²SCAN", "program": "dft", "energy_above_hull_meV_per_atom": 4, "magnetic_order": "none"}, "notes_on_the_results": {"notes": ["ε∞ is 3.66 and ε₀ is 11.0, and 1/ε∞ − 1/ε₀, as a mean over directions, is 0.180. The longitudinal polar modes that screen most lie between 14 and 136 meV. One mean stands for them only roughly.", "Electrons, at Γ: the conductivity mass is 0.92, and α uses ⟨√m⟩² = 0.98. Summed over the polar modes, α is 2.96, and with a mean phonon of 60 meV the length √(ħ/2mω) is 8.1 Å. The polaron is bound by 184 meV, and its mass is 2.0. With the band's anisotropy, the coupling adds to the polaron's mass, to first order, as α = 3.60 would in a round band. By direction and band, the masses run from about 0.54 to 5.3 or more, so one mass stands for them only roughly. The band is no ellipsoid, and by a rough estimate its warping could change the polaron's mass by over a fifth. So the polaron's mass counts as no value.", "Holes, at the zone-boundary point k = (0, 0.5, 0): the conductivity mass is 2.1, and α uses ⟨√m⟩² = 3.2. Summed over the polar modes, α is 5.37, and with a mean phonon of 60 meV the length √(ħ/2mω) is 4.5 Å. The polaron is bound by 346 meV, and its mass is 27. With the band's anisotropy, the coupling adds to the polaron's mass, to first order, as α = 8.20 would in a round band. By direction and band, the masses run from about 0.81 to 58 or more, so one mass stands for them only roughly. The polaron's mass counts as no value, since at so strong a coupling it rises steeply with any error in α, and the carrier may trap itself.", "Each band within 0.12 eV of an edge is calculated out to 0.4 Å⁻¹ from it, and interpolated smoothly between the calculated directions. The conductivity mass is from the carriers' mean squared speed in those bands, by Boltzmann's weights. Their kT is set to two fifths of the phonons' energy, so that a parabolic band's current would be carried at that energy.", "For the coupling and the range of masses, a band is taken as a parabola in each direction, which understates α and the polaron's mass where it flattens further out. Where it doesn't reach the phonons' energy, the parabola is fitted where it comes nearest to that, and is rough. In the coupling, a split-off band counts by its Boltzmann factor at 300 K, or is left out if it's over 0.04 eV away and flat in some direction. A polaron's mass is the conductivity mass times the factor that Feynman's whole solution gives for the ellipsoid that best fits its band."]}, "run_times": {"this_property": ["r²SCAN DFPT Γ-point phonons, permittivity and Born charges with their ground state (32 atoms, 24 k-points, further k-points of its own for the field's response): 4.9 min on 16 vCPUs (Intel Xeon).", "r²SCAN single point with band energies, 5 runs (32 atoms, 24 k-points): from 14 s (bands at 8 k-points) to 84 s (bands at 189 k-points) on 16 vCPUs (Intel Xeon), summing to 3.4 min.", "Together these used 2.2 vCPU-hours."]}}